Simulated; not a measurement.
{"formula": "Sc2N", "space_group": "R-3m", "property": "orbital make-up of the electronic states", "method": {"name": "r²SCAN, with Löwdin's projections of the states", "program": "our DFT code", "known_error": "In our tests on 61 crystals, our DFT code and VASP agreed within 0.05 eV on a centre and 1 point on a share nine times in ten, but another choice of orbitals often changes a share by 10 to 60% of itself, and typically moves a centre by 0.1 eV, or by 0.3 for an early metal's d and 0.7 for a metal's p."}, "notes": ["Our DFT code projects the states on free atoms' orbitals, made orthogonal by Löwdin's method, and our own script averages over energy, so counts and shares are approximate.", "A shell's centre is the mean energy of the middle 80% of its filled states, over all its element's atoms, and its marks are the means around their 10% and 90% points. Its count includes its share of the bonds, so a formally empty shell has one too.", "What a shell has below the lowest energy that is counted, as in the 2s bands of N, O and F, is left out, so its count can be short.", "Energies are from the Fermi level, and states are counted down to −12 eV. A shell may have gaps between its marks, so its centre is a mean and needn't be a level. Weight in a distant band can pull a mark far out, and the centre too.", "Densities of states are of both spins, and are converged to about 5%, except beside narrow peaks and in dips. Those at the Fermi level are averaged over about 0.1 eV, so beside a steep edge they take in its tail.", "The rest of the states lies in shells that aren't named, such as most elements' outer s, or in no orbital, as between the atoms. Most metals' empty p shells aren't projected on, so their neighbours' counts and shares take in part of that weight.", "The d shell of Sc is wide enough to take in part of the neighbours' states, so its weight in the filled states and at the Fermi level can be too high."], "structure": {"cell": {"a": 3.22, "c": 16.001}, "sites": [["Sc", "6c", 0, 0, 0.2572], ["N", "3a", 0, 0, 0]], "relaxed_in": "r²SCAN", "starting_structure": "a calculated one, made by putting other elements into a structure from the Materials Project or the Crystallography Open Database and relaxing it with the learned potential PET-OMat"}, "values": {"filled_shells": {"Sc 3d": {"electrons_per_atom": 1.7, "centre_eV": -2.13, "lower_mark_eV": -4.9, "upper_mark_eV": -0.2}, "N 2p": {"electrons_per_atom": 4.2, "centre_eV": -4.34, "lower_mark_eV": -5.3, "upper_mark_eV": -3.5}}, "states_at_the_fermi_level_per_eV_per_atom": 0.54, "mean_states_per_eV_per_atom_in_ranges_from_the_fermi_level": {"−1.5 to 0 eV": 0.53, "−0.3 to 0 eV": 0.6, "0 to 0.3 eV": 0.53, "0 to 1.5 eV": 0.67}, "shares_at_the_fermi_level_percent": {"Sc 3d": 93, "N 2p": 2, "the rest": 5}, "states_at_the_fermi_level_per_eV_per_atom_of_its_element": {"Sc 3d": 0.75, "N 2p": 0.029}}, "ground_state": {"method": "r²SCAN", "program": "our DFT code", "energy_above_hull_meV_per_atom": null, "magnetic_order": "antiferromagnetic"}, "notes_on_the_results": {"notes": ["Within 1.5 eV of the Fermi level the density of states, per eV and atom and averaged over about 0.1 eV, is highest (1.06) at +0.70 eV. It stays above half of that from +0.48 to +1.18 eV. Within 1.5 eV of the Fermi level it is lowest (0.36) at −1.35 eV.", "The remaining notes are on the crystal's structure and ground state.", "The spin density's absolute value adds up to 0.64 μB per formula unit, and the moments within atomic spheres, without their signs, to 0.23. Before it's relaxed, this state lies 1.5 meV per atom below the one without spin, and 1.4 on a finer k-mesh. DFT often gives a metal weak moments that the real one lacks, so this one's may not be real.", "The energy above the hull has no value, since the competing phases weren't searched for spins that no one atom holds, which could lower them too. The crystal's state without spin lies at least 49 meV per atom above the hull, by our list of measured and predicted phases in the same method, and perhaps much more."]}, "run_times": {"this_property": ["Our DFT code, r²SCAN single point with density of states (6 atoms, 13×13×13 k-mesh, 24×24×24 k-mesh for the density of states, spin-polarised): 2.2 min on 4 vCPUs (Intel Xeon)."]}}